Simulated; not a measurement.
{"formula": "CH4CsN3", "space_group": "Pnma", "property": "core-level shift in X-ray photoemission", "of": {"line": "N 1s", "reference": "TiN, in space group 225"}, "method": {"name": "r²SCAN without spin–orbit coupling, with a core electron taken out of one atom in a supercell of 72 atoms, and the valence electrons relaxed (ΔSCF). Our own script subtracts the reference crystal's result", "program": "VASP 6.6.1, with our DFT code and pydefect 0.10.1 for a charged supercell's images", "known_error": "In our tests on 31 lines of mostly covalent crystals with a gap and no oxygen or halogen, it missed the measured shifts by 0.3 eV on average, usually too high, and by about 0.9 in diamond, AlN and ZnS, while in ionic oxides most shifts were about 1 eV too high."}, "notes": ["The hole leaves the supercell charged. The screening part includes a correction of +0.75 eV for its periodic images, with the electrons' permittivity of 2.9 to 3.3 that our DFT code gives in r²SCAN.", "Counted from the valence band's top, as the known error's measurements of such crystals are too, a shift tells as much of that top as of the atom's charge. Counted from the Fermi level, as most spectra are, the line would lie higher by up to that top's real distance from the conduction band. The top is r²SCAN's, whose error differs between kinds of state, so a small shift between two crystals with unlike tops may be the functional's.", "The sites of N are numbered as the structure lists them, and a value without a site is the mean over its atoms.", "A positive shift is a higher binding energy than the reference's. The initial-state part is from the level's depth in the ground state, and the screening part is positive where the hole is screened less well than in the reference. Satellites, vibrations and surfaces are left out.", "The level's depth is from the crystal's own cell, and the screening part from two runs of the supercell with the same settings, with the hole and without. There the hole's atom is a species of its own, and the others may have softer PAW files.", "The reference was calculated at its measured structure.", "The remaining notes are on the crystal's structure and ground state.", "The gap in r²SCAN+rVV10 is typically 20 to 30% too narrow, by our tests."], "values": {"binding_energy_from_the_valence_band_top_eV": 397.03, "binding_energy_shift_eV": -0.14, "initial_state_part_eV": -2.41, "screening_part_eV": 2.26, "binding_energy_from_the_valence_band_top_by_site_eV": {"N1": 397.99, "N2": 396.55}, "binding_energy_shift_by_site_eV": {"N1": 0.82, "N2": -0.62}, "initial_state_part_by_site_eV": {"N1": -1.68, "N2": -2.77}, "screening_part_by_site_eV": {"N1": 2.5, "N2": 2.15}, "counted_from": "the valence band's top", "reference_counted_from": "the Fermi level"}, "structure": {"cell": {"a": 7.042, "b": 7.17, "c": 7.748}, "sites": [["Cs", "4c", 0.0167, 0.25, 0.0787], ["C", "4c", 0.1225, 0.25, 0.6307], ["N", "4c", -0.0128, 0.25, 0.5026], ["N", "8d", 0.1805, 0.0813, 0.6834], ["H", "8d", 0.0598, 0.6277, 0.5501], ["H", "8d", 0.2162, 0.5997, 0.2742]], "relaxed_in": "r²SCAN+rVV10", "starting_structure": "a calculated one from the Materials Project"}, "ground_state": {"method": "r²SCAN+rVV10", "program": "our DFT code", "energy_above_hull_meV_per_atom": 0, "magnetic_order": "none"}, "run_times": {"this_property": ["Our DFT code, r²SCAN DFPT permittivity and Born charges with their ground state (36 atoms, 36 k-points, further k-points of its own for the field's response): 21 s on 16 vCPUs (AMD EPYC).", "pydefect, image-charge correction: 1 s on 4 vCPUs (AMD EPYC).", "Its runs, timed or not, include those on its reference."]}}